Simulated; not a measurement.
{"formula": "RbHgF5", "space_group": "C2/m", "property": "refractive index and optical absorption", "method": {"name": "r²SCAN by independent particles, moved to HSE06's gap, without excitons, local fields, phonons or spin–orbit coupling", "program": "dft"}, "notes": ["Coordinates of k are in the reciprocal axes of the conventional cell.", "The remaining notes are on the crystal's structure and ground state.", "The ground state's two gaps alone don't show whether spin–orbit coupling has inverted the bands."], "caution": "Some of these results are doubtful; see the notes after them.", "structure": {"cell": {"a": 10.853, "b": 8.692, "c": 7.658, "beta": 135.24}, "sites": [["Rb", "4i", 0.2035, 0, 0.4053], ["Hg", "4e", 0.25, 0.25, 0], ["F", "4i", 0.159, 0, 0.9986], ["F", "8j", 0.0057, 0.2895, 0.7033], ["F", "8j", 0.2119, 0.308, 0.2024]], "relaxed_in": "r²SCAN", "starting_structure": "a calculated one from the Alexandria database"}, "values": {"refractive_index_at_589_nm": null, "onset_of_direct_absorption_at_1_per_μm_eV": null}, "ground_state": {"method": "r²SCAN", "program": "dft", "energy_above_hull_meV_per_atom": 1, "magnetic_order": "none"}, "notes_on_the_results": {"notes": ["The unshifted direct gap is under 0.15 eV. The dipoles grow as one over that gap, and a shift doesn't shrink them, so the absorption near the edge can be far too high. So none of the figures in these notes is given as a value.", "Optical spectrum by independent particles, in the DFT code with r²SCAN, without excitons, local fields, phonons or spin–orbit coupling. Every transition is moved up by 1.21 eV, which makes the least direct gap 1.35 eV, as in HSE06. The band gap in HSE06 is 1.28 eV, and without phonons nothing is absorbed between the two.", "The transition across r²SCAN's least direct gap, at the zone-boundary point k = (0, 1, 0), is forbidden or nearly so: its Kane energy 2|p|²/m is under 0.01 eV. No transition at that point up to 3.0 eV higher has a mean Kane energy of 1 eV.", "Averaged over polarisations, absorption reaches 1 per μm (10⁴ cm⁻¹) at 2.22 eV, which is 0.95 eV above the band gap of 1.28 eV, and 10 per μm at 3.89 eV. At 589 nm (2.10 eV) it is 0.68 per μm. Direct absorption that is under 1 per μm, but can still matter in a thick piece, begins at the least direct gap of 1.35 eV.", "Some polarisation reaches 1 per μm at 1.43 eV, but from 1.60 to 1.87 eV none does, and only at 2.32 eV do they all. So no spread is given. The first polarisation lies at 9° from a and the last along b, 90° apart. In between, the strongest absorption falls back to 0.58 per μm, at 1.76 eV.", "Up to 8 eV, the mean ε₂, smoothed by 0.1 eV, has peaks of 0.42 at 2.5 eV, 1.3 at 4.6 eV and 11 at 5.7 eV.", "With the ions held, the mean permittivity is 2.85 in the static limit, for a long-wave index of 1.69 and a birefringence of 0.338. At 589 nm the mean refractive index is 1.75 (1.49 along b, 1.85 at 8° from a and 1.90 nearly perpendicular to the ab plane), with a birefringence of 0.408. That photon's energy lies above the direct gap, so the index there is the real part of a complex one, and can change fast with the wavelength. The mean index rises by 0.0082 from 656 to 486 nm, for an Abbe number of 92.4, which doesn't count, since the crystal absorbs at or near those wavelengths.", "Sunlight (AM1.5G) offers 36.4 mA/cm² above the band gap of 1.28 eV, of which a film 500 nm thick on a mirror, with no reflection at its front, absorbs 19.6 by direct transitions. With only the radiative loss of a perfect absorber with that gap, the film's efficiency would be 17.4%.", "The shift exceeds the gap that it corrects, so the strength of the absorption near the edge is uncertain. If p, d or f levels of Hg form a band edge, spin–orbit coupling mixes them, which can brighten a weak or forbidden transition, though not one that parity forbids, and can shrink the spread between polarisations.", "The remaining notes are on the crystal's structure and ground state.", "In r²SCAN, a gap as narrow as this crystal's is often half the real one, or less."], "on_the_method": {"known_error": "Our tests don't cover a spectrum that fails its checks."}}, "run_times": {"this_property": ["HSE06 single point (14 atoms, 4×4×4 k-mesh): 10 s on 16 vCPUs (AMD EPYC).", "r²SCAN single point with independent-particle optics (14 atoms, 256 k-points, 115 bands, k·p interpolation between the k-points): 34 s on 16 vCPUs (Intel Xeon).", "r²SCAN single point with independent-particle optics (14 atoms, 256 k-points, 1 k-point for the optics, 18 empty bands): 19 s on 16 vCPUs (AMD EPYC).", "Together these used 17 vCPU-minutes."]}}